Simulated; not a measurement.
{"formula": "HgOsBr6", "space_group": "C2/c", "property": "Bader charges", "method": {"name": "r²SCAN+rVV10, with Bader's analysis of the density", "program": "our DFT code", "known_error": "In our tests on over 100 crystals, our DFT code's and VASP's mean charges of an element differed by 0.01 e in the median, and by about 0.3 e at most, in perchlorates, where our DFT code's match a calculation with all the electrons."}, "notes": ["A Bader charge is not an oxidation state: in a salt it's usually smaller, and in an alloy it also counts how the atoms share the space.", "Our own script averages the atoms' charges, and gives any maximum of the density on a bond between two like atoms of a non-metal or metalloid to those atoms.", "The values leave out spin–orbit coupling.", "The remaining notes are on the crystal's structure and ground state.", "Without a U, the gap in r²SCAN+rVV10 of a compound with moments on an open d shell can be several times too narrow.", "With spin–orbit coupling a gap in r²SCAN+rVV10 is usually too narrow, so it needn't be nearer the real one than the gap without.", "The magnetic orders were compared without spin–orbit coupling, which is strong on Os, and can change which is lowest.", "r²SCAN+rVV10 can choose the wrong magnetic order, or give one to a crystal that really has none."], "caution": "The crystal's structure or ground state is in some doubt; see the notes after the results.", "values": {"mean_charges_e": {"Hg": 0.67, "Os": 1.13, "Br": -0.3}, "mean_basin_volumes_Å3": {"Hg": 25.9, "Os": 15.3, "Br": 33.4}}, "structure": {"cell": {"a": 8.104, "b": 10.446, "c": 11.683, "beta": 100.17}, "sites": [["Hg", "4e", 0, 0.223, 0.25], ["Os", "4c", 0.25, 0.25, 0], ["Br", "8f", 0.0289, 0.3291, 0.464], ["Br", "8f", 0.1136, 0.0672, 0.8972], ["Br", "8f", 0.2189, 0.3713, 0.8126]], "relaxed_in": "r²SCAN+rVV10", "starting_structure": "a calculated one from the Alexandria database"}, "ground_state": {"method": "r²SCAN+rVV10", "program": "our DFT code", "energy_above_hull_meV_per_atom": 26, "magnetic_order": "antiferromagnetic"}, "notes_on_the_results": {"notes": ["The remaining notes are on the crystal's structure and ground state.", "The ground state's band edges weren't searched for again with spin–orbit coupling, so its gap with that may be too wide.", "By the formula's charges, its Os has four 5d electrons, and in an octahedron spin–orbit coupling usually leaves such an ion with no moment (J = 0). So the real crystal may well have no moments on Os, and no order of them. In our tests K₂OsBr₆ and Ba₂YIrO₆ kept their moments even with the coupling, though both are really non-magnetic (Warzanowski et al., doi:10.1103/PhysRevB.108.125120, 2023; and Hammerath et al., arXiv:1707.06027, 2017)."]}, "run_times": {"this_property": ["Our DFT code, r²SCAN+rVV10 single point with Bader charges (32 atoms, 40 k-points, spin-polarised): 59 s on 16 vCPUs (AMD EPYC)."]}}